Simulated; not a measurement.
{"material": "Hf0.5Zr0.5O2 with Sr on 3.12% of the cation sites and compensating vacancies on 1.56% of the O sites, as a (111) film at -3% biaxial strain", "series": ["Hf0.5Zr0.5O2 with 1 Sr on cation sites and 1 anion vacancy, in a cell of 32 formula units, as a (111) film: the strain changes", "Fluorite oxides with 1 Sr on cation sites and 1 anion vacancy, in a cell of 32 formula units, as a (111) film at -3% strain: the host changes", "Hf0.5Zr0.5O2 with 1 X on cation sites and 1 anion vacancy, in a cell of 32 formula units, as a (111) film at -3% strain: the element X changes"], "method": "Plane-wave PAW DFT in our DFT code, with static nuclei, in a neutral periodic cell of 32 formula units, Zr16Hf15SrO63. Structures were searched with the learned potential PET-MAD, which also proposed the steps, and relaxed on r²SCAN+rVV10's forces at the k-point (¼, ¼, ¼). Values in r²SCAN, PBEsol and LDA are each relaxed again in that functional, on its own lattice, and HSE06's are single points on the r²SCAN+rVV10 structures. Energies, gaps and charges are taken on four k-points that include Γ, after a search for lower electronic states, which also tries spin in the main method, and in the others if the gap is narrow. A gap is between the last filled and the first empty level there, a defect's included. The smooth cutoff is centred at 570 eV, or 510 eV in HSE06. The film is a bulk cell with no surfaces, whose plane is held at this strain from the same composition's stress-free polar phase (positive is tensile). It can stretch and shear out of that plane. The polar phase's long axis is a, its polar and spacer layers alternate along b, and its polar axis is c. Space groups are those of the pure oxides. The starting state was tested for a plateau by relaxing its atoms further, towards 0.001 eV/Å, and then its cell if they moved, and any fall of over 0.5 meV per formula unit was kept. The reversed states and any minimum on a route weren't tested so. The cations are in one fixed quasi-random arrangement. Coordinations are Hoppe's effective ones, with their weighted bond lengths. The dopants' and vacancies' sites aren't searched again in the reversed state, so it can differ in energy. Uniform reversal is a climbing elastic band on which the rows of anions along c are held in step, as is the ions' net shift along a and b. The atoms are otherwise free. A barrier is its top over the starting state. That top wasn't tested for a second unstable direction, so a lower way may lie beside it. The polarisation is half the charge that a reversal moves along c, by Berry phases. Those phases, and the images' and the reversed state's energies, are at (¼, ¼, ¼). The steepest slope is the field along c at which the band's own path would run downhill throughout. Nothing is relaxed in a field, so it only estimates the intrinsic coercive field. Real films switch by nuclei and moving walls, at lower fields. The free path holds no atoms, and its barrier depends on the cell's size. It was searched with PET-MAD, on which its way between the saddles rests. The other methods have only the saddle that is highest in the main one.", "known_errors": ["The checks against measurements give mean differences, for r²SCAN+rVV10 unless another method is named. Our marks were set beforehand. A value's is in brackets, and changes between compositions or stresses have to be within 50% of their size, with 80% going the right way.", "The polarisation by the tetragonal route, against spontaneous ones inferred from Y-doped HfO2 films: 12% off on 3 values (mark 20%). This met our marks.", "That polarisation, against √3 times the remanent one of (111) HfO2 films with Ce, Y or Zr: 2.1 times as large on 5 values (mark 20%); the changes are 46% off; 2 of 2 go the right way. This missed our marks. A remanent value counts only the part of a film that is polar and switches.", "The steepest slope of a uniform reversal's energy against its polarisation, on the route where it's least, against the coercive fields along c of (111) HfO2 films with Ce, Y or Zr: 7.7 times as large on 5 values (mark 50%). This missed our marks. Films switch by nuclei and moving walls.", "Barriers have no measured values. Other dopants weren't checked, nor the effects of vacancies or strain.", "VASP's r²SCAN+rVV10 differs by 4% on 22 barriers (of 74 meV per formula unit on average).", "In undoped crystals, on 24 barriers (of 106 meV per formula unit on average), the differences from the RPA are 5% for r²SCAN+rVV10, 7% for r²SCAN, 5% for PBEsol, 9% for LDA and 12% for HSE06.", "The free path is searched twice, the second time harder, and the lower sound one is kept. ", "Our DFT code warns that the Berry phases' mesh is coarse, but 2×2×4 k-points changed 15 polarisations by 0.3% at most.", "Another quasi-random arrangement of the dopants changed 48 uniform barriers by 11% on average, and 37 meV per formula unit at most."], "doubts": ["Some of these results are doubtful; see the notes after them."], "starting_state": {"r²SCAN+rVV10": {"a_b_c_A": [5.194, 4.995, 5.036], "angles_deg": [87.7, 87.9, 87.9], "volume_per_cation_site_A3": 32.59, "by_element": {"Sr": {"coordination": 6.3, "bond_A": 2.417, "bader_charge_e": 1.58}, "Hf": {"coordination": 6.6, "bond_A": 2.106, "bader_charge_e": 2.71}, "Zr": {"coordination": 6.7, "bond_A": 2.122, "bader_charge_e": 2.68}, "O": {"coordination": 3.3, "bond_A": 2.115, "bader_charge_e": -1.35}}, "mean_anion_shifts_from_fluorite_A": {"tetragonal_along_a": 0.343, "polar_along_c": 0.299, "antipolar_along_c": 0.295}, "mean_stress_in_the_plane_GPa": -12.8}, "gap_eV": {"r²SCAN+rVV10": 4.11, "HSE06": 5.23}}, "uniform_reversal": {"by the tetragonal structure": {"motion": "The threefold oxygens go back through their fluorite sites, and the same layers end polar.", "barrier_meV_per_formula_unit": {"r²SCAN+rVV10": 49.1}, "polarisation_uC_per_cm2": {"r²SCAN+rVV10": 51.5}, "steepest_slope_as_a_field_there_and_back_MV_per_cm": {"r²SCAN+rVV10": [16.5, 9.3]}, "reversed_state's_energy_meV_per_formula_unit": {"r²SCAN+rVV10": 47.6}, "r²SCAN+rVV10": {"tetragonal_minimum": "a distorted one, in which only 7% of the Hf and Zr that could have eight bonds keep them", "note": "A structure on the way lies below both polar states, so they're only metastable against it.", "polarisation_normal_to_the_film_uC_per_cm2": 31.0, "anions'_mean_travel_against_the_cations_A": 0.54, "effective_charge_of_an_anion_over_that_travel_e": -1.97, "images": {"charge_switched_uC_per_cm2": [0.0, 7.8, 15.8, 23.7, 39.4, 51.5, 56.1, 58.0, 62.6, 73.1, 85.0, 94.9, 102.9], "energy_meV_per_formula_unit": [0.0, 7.7, 19.7, 24.0, 11.9, -7.0, -14.9, -8.9, 6.0, 26.6, 44.4, 49.0, 47.6], "largest_force_left_eV_per_A": 0.04}}, "top": {"r²SCAN+rVV10": {"a_b_c_A": [5.201, 5.027, 5.063], "angles_deg": [87.1, 87.5, 87.5], "volume_per_cation_site_A3": 32.99, "by_element": {"Sr": {"coordination": 6.4, "bond_A": 2.347, "bader_charge_e": 1.57}, "Hf": {"coordination": 6.3, "bond_A": 2.098, "bader_charge_e": 2.72}, "Zr": {"coordination": 6.6, "bond_A": 2.124, "bader_charge_e": 2.69}, "O": {"coordination": 3.3, "bond_A": 2.115, "bader_charge_e": -1.35}}, "mean_anion_shifts_from_fluorite_A": {"tetragonal_along_a": 0.311, "polar_along_c": -0.197, "antipolar_along_c": -0.176}, "mean_stress_in_the_plane_GPa": -12.1}, "gap_eV": {"r²SCAN+rVV10": 4.08, "HSE06": 5.21}}}, "with the layers changing roles": {"motion": "The spacer layers turn polar as the polar ones turn into spacers. Halfway is the Pbcn structure, or the tetragonal one where the antipolar shift vanishes.", "no_band_to_a_reversed_state": "In r²SCAN+rVV10 the reversed state relaxed to a structure nearer to the tetragonal phase. It ended 0.33 Å rms from the pure tetragonal phase, with 0 atoms over 0.7 Å from its sites, and 17% of the way to the polar phase."}, "across the cation planes": {"motion": "The threefold oxygens go on through a plane of cations, by the Pbcm structure. That moves charge the opposite way to the other two routes.", "barrier_meV_per_formula_unit": {"r²SCAN+rVV10": 117.1, "r²SCAN": 129.9, "PBEsol": 119.2, "LDA": 115.2, "HSE06": 142.1}, "polarisation_uC_per_cm2": {"r²SCAN+rVV10": 62.1, "r²SCAN": 64.2, "PBEsol": 63.0, "LDA": 62.6}, "steepest_slope_as_a_field_there_and_back_MV_per_cm": {"r²SCAN+rVV10": [14.9, 18.3], "r²SCAN": [15.7, 19.0], "PBEsol": [15.5, 19.5], "LDA": [15.7, 20.1]}, "reversed_state's_energy_meV_per_formula_unit": {"r²SCAN+rVV10": -2.2, "r²SCAN": -1.3, "PBEsol": -1.4, "LDA": -2.1}, "r²SCAN+rVV10": {"polarisation_normal_to_the_film_uC_per_cm2": 37.5, "anions'_mean_travel_against_the_cations_A": 0.635, "effective_charge_of_an_anion_over_that_travel_e": -2.02, "images": {"charge_switched_uC_per_cm2": [0.0, 7.5, 17.6, 31.1, 48.0, 67.4, 82.8, 96.3, 107.7, 117.1, 124.2], "energy_meV_per_formula_unit": [0.0, 6.1, 28.2, 68.4, 106.8, 117.2, 105.5, 68.3, 26.6, 3.9, -2.2], "largest_force_left_eV_per_A": 0.07}}, "top": {"r²SCAN+rVV10": {"a_b_c_A": [5.194, 4.961, 4.997], "angles_deg": [88.5, 88.3, 88.2], "volume_per_cation_site_A3": 32.15, "by_element": {"Sr": {"coordination": 6.2, "bond_A": 2.44, "bader_charge_e": 1.58}, "Hf": {"coordination": 6.3, "bond_A": 2.103, "bader_charge_e": 2.71}, "Zr": {"coordination": 6.2, "bond_A": 2.115, "bader_charge_e": 2.67}, "O": {"coordination": 3.1, "bond_A": 2.103, "bader_charge_e": -1.35}}, "mean_anion_shifts_from_fluorite_A": {"tetragonal_along_a": 0.371, "polar_along_c": 0.636, "antipolar_along_c": 0.634}, "mean_stress_in_the_plane_GPa": -9.6}, "gap_eV": {"r²SCAN+rVV10": 3.92, "HSE06": 5.01}}}}, "easiest_uniform_route": {"r²SCAN+rVV10": "by the tetragonal structure"}, "lowest_free_path_found": {"search": "PET-MAD relaxed 8 paths, towards 2 reversed states. The one that was kept, by its r²SCAN+rVV10 top, began as the route across the cation planes, taken by single rows of oxygen. It has 5 high summits in PET-MAD, of which r²SCAN+rVV10 refined 1.", "barrier_meV_per_formula_unit": {"r²SCAN+rVV10": 22.3, "r²SCAN": 23.3, "PBEsol": 21.7, "LDA": 22.7, "HSE06": 24.7}, "PET-MAD": {"deepest_well_on_the_way_under_both_polar_states_meV_per_formula_unit": 22}, "r²SCAN+rVV10": {"barrier_eV_per_cell": 0.71, "barrier_over_the_lowest_uniform_one": 0.45, "rows_of_oxygen_at_the_top": {"under a fifth of the way": 7, "on their way": 1, "over four fifths of the way": 0}}, "top": {"r²SCAN+rVV10": {"a_b_c_A": [5.186, 5.001, 5.05], "angles_deg": [87.5, 87.8, 87.9], "volume_per_cation_site_A3": 32.67, "by_element": {"Sr": {"coordination": 6.3, "bond_A": 2.421, "bader_charge_e": 1.58}, "Hf": {"coordination": 6.5, "bond_A": 2.102, "bader_charge_e": 2.71}, "Zr": {"coordination": 6.6, "bond_A": 2.123, "bader_charge_e": 2.68}, "O": {"coordination": 3.3, "bond_A": 2.113, "bader_charge_e": -1.35}}, "mean_anion_shifts_from_fluorite_A": {"tetragonal_along_a": 0.343, "polar_along_c": 0.357, "antipolar_along_c": 0.357}, "mean_stress_in_the_plane_GPa": -11.4}, "gap_eV": {"r²SCAN+rVV10": 4.13, "HSE06": 5.25}}}, "changes": {"from": "Hf0.5Zr0.5O2 with Sr on 3.12% of the cation sites and compensating vacancies on 1.56% of the O sites, as a (111) film at 0% biaxial strain", "the barrier to uniform reversal by the tetragonal structure, in meV per formula unit": {"r²SCAN+rVV10": -8.7}, "the barrier to uniform reversal across the cation planes, in meV per formula unit": {"r²SCAN+rVV10": -30.2, "r²SCAN": -28.2, "PBEsol": -29.7, "LDA": -33.0, "HSE06": -31.7, "methods_agree_on_the_sign": "yes"}, "the barrier on the lowest free path found, in meV per formula unit": {"r²SCAN+rVV10": -25.0, "r²SCAN": -23.6, "PBEsol": -22.5, "LDA": -17.2, "HSE06": -19.3, "methods_agree_on_the_sign": "yes", "note": "The two paths lead to different reversed states, by different routes, which the methods can rank differently."}, "the polarisation that reverses by the tetragonal structure, in μC/cm²": {"r²SCAN+rVV10": 2.8}, "the polarisation that reverses across the cation planes, in μC/cm²": {"r²SCAN+rVV10": -3.1, "r²SCAN": -2.2, "PBEsol": -2.1, "LDA": -2.5, "methods_agree_on_the_sign": "yes"}}, "r²SCAN+rVV10_structure_at_the_top_by_the_tetragonal_structure": {"cell_A": [[10.396, 0.259, 0.252], [0.189, 10.048, 0.252], [0.189, 0.259, 10.121]], "fractional_positions": {"Sr": "0.9939 0.0033 0.0269", "Hf": "0.9902 0.0124 0.5378; 0.0157 0.2496 0.7818; 0.9810 0.4982 0.5217; 0.0061 0.7392 0.2909; 0.2407 0.2496 0.5313; 0.2506 0.7590 0.5313; 0.5108 0.2379 0.2789; 0.5129 0.2533 0.7806; 0.4847 0.5163 0.0352; 0.4806 0.5040 0.5264; 0.5106 0.7382 0.2898; 0.7545 0.0285 0.7806; 0.7364 0.2487 0.0324; 0.7437 0.2554 0.5267; 0.7344 0.7466 0.0423", "Zr": "0.0093 0.2351 0.2777; 0.9871 0.5137 0.0316; 0.0227 0.7372 0.7669; 0.2613 0.0069 0.2822; 0.2668 0.0173 0.7915; 0.2393 0.2522 0.0316; 0.2600 0.5084 0.2864; 0.2719 0.5168 0.7889; 0.2310 0.7476 0.0395; 0.4904 0.0090 0.0305; 0.4851 0.0092 0.5329; 0.5173 0.7474 0.7782; 0.7618 0.0074 0.2847; 0.7590 0.5064 0.2822; 0.7686 0.5168 0.7877; 0.7570 0.7620 0.5364", "O": "0.1433 0.1188 0.1598; 0.1125 0.1074 0.4069; 0.1415 0.1104 0.6521; 0.1286 0.1325 0.8980; 0.0671 0.3477 0.1108; 0.1698 0.3469 0.3624; 0.0776 0.3502 0.6130; 0.1777 0.3618 0.8619; 0.1303 0.5989 0.1585; 0.1102 0.6089 0.4106; 0.1528 0.6215 0.6579; 0.1208 0.6184 0.9084; 0.0868 0.8382 0.1427; 0.1680 0.8499 0.3708; 0.0917 0.8577 0.6171; 0.1485 0.8662 0.8734; 0.3903 0.1439 0.1548; 0.3602 0.1376 0.4029; 0.3912 0.1476 0.6540; 0.3687 0.1509 0.9028; 0.3206 0.4129 0.1094; 0.4224 0.3965 0.3665; 0.3220 0.4051 0.6158; 0.4355 0.4146 0.8653; 0.3824 0.6478 0.1607; 0.3584 0.6358 0.4066; 0.4038 0.6437 0.6538; 0.3670 0.6523 0.9062; 0.3202 0.9120 0.1069; 0.4135 0.8901 0.3827; 0.3351 0.8994 0.6302; 0.4314 0.9101 0.8639; 0.6353 0.1046 0.1528; 0.6113 0.1072 0.4046; 0.6412 0.1207 0.6515; 0.6122 0.1248 0.9058; 0.5703 0.3477 0.1112; 0.6734 0.3394 0.3542; 0.5784 0.3539 0.6107; 0.6795 0.3541 0.8576; 0.6282 0.6065 0.1583; 0.6105 0.6014 0.4067; 0.6542 0.6271 0.6580; 0.6185 0.6203 0.9102; 0.5679 0.8458 0.1231; 0.6651 0.8454 0.3703; 0.5987 0.8694 0.6266; 0.6865 0.8706 0.8850; 0.8723 0.1567 0.1630; 0.8621 0.1287 0.4095; 0.8918 0.1489 0.6517; 0.8596 0.1446 0.8926; 0.8139 0.4165 0.0978; 0.9160 0.3913 0.3690; 0.8200 0.4066 0.6143; 0.9342 0.4162 0.8581; 0.8849 0.6392 0.1612; 0.8540 0.6312 0.4066; 0.9038 0.6357 0.6495; 0.8701 0.6665 0.9034; 0.8206 0.8877 0.1352; 0.9084 0.8823 0.4039; 0.8544 0.8909 0.6661"}}, "notes_on_the_results": {"doubts": ["In r²SCAN, the reversed state of the route by the tetragonal structure relaxed to a structure nearer to the tetragonal phase. It ended 0.34 Å rms from the pure tetragonal phase, with 0 atoms over 0.7 Å from its sites, and 17% of the way to the polar phase.", "In PBEsol, the reversed state of the route by the tetragonal structure relaxed to a structure nearer to the tetragonal phase. It ended 0.35 Å rms from the pure tetragonal phase, with 0 atoms over 0.7 Å from its sites, and 17% of the way to the polar phase.", "In LDA, the reversed state of the route by the tetragonal structure relaxed to a structure nearer to the tetragonal phase. It ended 0.34 Å rms from the pure tetragonal phase, with 0 atoms over 0.7 Å from its sites, and 17% of the way to the polar phase.", "The structure found as the top of the route by the tetragonal structure lies no higher than an end of its path in HSE06 (38.1 meV per formula unit), so it's no top there, and isn't given as a barrier."]}, "run_times": ["tighter r²SCAN+rVV10 relaxations of the phases in our DFT code, 5 runs (95 atoms): 55 to 87 s each on 8 vCPUs (AMD EPYC 9755, Intel Xeon).", "one route's r²SCAN+rVV10 relaxations and elastic bands in our DFT code, with starts and steps from PET-MAD, 4 runs (95 atoms): 506 to 1,268 s each on 8 vCPUs (AMD EPYC 9755).", "a search for paths with PET-MAD, and its r²SCAN+rVV10 saddles in our DFT code, 2 runs (95 atoms): 1,062 to 1,414 s each on 16 vCPUs (AMD EPYC 9755, Intel Xeon 6975P-C).", "r²SCAN+rVV10 single points in our DFT code, with a search for lower electronic states and Bader charges (95 atoms): 2,173 s on 8 vCPUs (AMD EPYC 9755).", "the phases, bands and saddle relaxed again in r²SCAN, in our DFT code, with steps from PET-MAD (95 atoms): 963 s on 8 vCPUs (AMD EPYC 9755).", "tighter r²SCAN relaxations of the phases in our DFT code (95 atoms): 243 s on 8 vCPUs (AMD EPYC 9755).", "r²SCAN single points in our DFT code, with a search for lower electronic states (95 atoms): 547 s on 8 vCPUs (AMD EPYC 9755).", "the phases, bands and saddle relaxed again in PBEsol, in our DFT code, with steps from PET-MAD (95 atoms): 932 s on 8 vCPUs (AMD EPYC 9755).", "tighter PBEsol relaxations of the phases in our DFT code (95 atoms): 215 s on 8 vCPUs (AMD EPYC 9755).", "PBEsol single points in our DFT code, with a search for lower electronic states (95 atoms): 154 s on 8 vCPUs (AMD EPYC 9755).", "the phases, bands and saddle relaxed again in LDA, in our DFT code, with steps from PET-MAD (95 atoms): 836 s on 8 vCPUs (AMD EPYC 9755).", "tighter LDA relaxations of the phases in our DFT code (95 atoms): 143 s on 8 vCPUs (AMD EPYC 9755).", "LDA single points in our DFT code, with a search for lower electronic states (95 atoms): 139 s on 8 vCPUs (AMD EPYC 9755).", "HSE06 single points in our DFT code, with a search for lower electronic states, 2 runs (95 atoms): 14 to 59 s each on one H100.", "r²SCAN+rVV10 single points in our DFT code, with a search for lower electronic states and Berry phases (95 atoms): 1,697 s on 8 vCPUs (AMD EPYC 9755).", "r²SCAN single points in our DFT code, with a search for lower electronic states and Berry phases (95 atoms): 655 s on 8 vCPUs (AMD EPYC 9755).", "PBEsol single points in our DFT code, with a search for lower electronic states and Berry phases (95 atoms): 209 s on 8 vCPUs (AMD EPYC 9755).", "LDA single points in our DFT code, with a search for lower electronic states and Berry phases (95 atoms): 188 s on 8 vCPUs (AMD EPYC 9755)."]}